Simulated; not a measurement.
{"material": "amorphous Si₄₅Te₅₅", "family": "selector and phase-change alloys", "design": {"base": "Te", "second": "Si", "second_percent": 45, "third": null, "third_percent": 0, "fourth": null, "fourth_percent": 0}, "nominal_atomic_percent": {"Si": 45.0, "Te": 55.0}, "method": "One cell of this glass, which learned potentials quenched from the melt and DFT then relaxed. One cell's values scatter about the glass's. The melts were cooled under a load, which was chosen to bring six trial glasses near their measured densities. So fast a quench leaves more disorder than a real glass has, and the composition may really crystallise or unmix. VASP then calculated the cells in r²SCAN+rVV10 at one k-point, without spin. A cell counts as relaxed if no force is over 0.15 eV/Å. A learned potential proposes how the ions follow a strain or a field, and directions in which it slides are pinned. That can leave one cell's modulus a fifth too high. The moduli are Voigt's averages, an upper bound. Neighbours are counted within 0.4 Å of the sum of their covalent radii but not across four-membered rings, and their means are over the atoms. The mean bond length averages each kind of bond's median. The formation energy is from the elements' crystals and molecules, whose runs had their own cutoff and k-meshes, with no correction. The electrons' responses are plain r²SCAN's. The spectrum is of independent electrons on a finer mesh, with the empty bands raised by HSE06's shift. Tauc's line is fitted where α is 100,000 to 400,000 per cm. The index is at 1550 nm, from that spectrum alone. The index leaves out the defects' absorption, below the Tauc gap or under 0.25 eV in r²SCAN. A nearly gapless cell's index can be a fifth from the others'.", "check_against_measurements": {"summary": "Against measurements on chalcogenide films and glasses, this method's mean error, and its root-mean-square error in a change, were: density 3% low and 4% (32 cases, and 1 with no value); Young's modulus 14% low and 20% (32 cases); index 7% high and 11% (18 cases); dielectric constant κ 4% high and 24% (8 cases, and 2 with no value); Tauc gap 22% low and 29% (27 cases). Over amorphous materials of all sorts, they were 1% high and 2% for 50 bond lengths, and 1% high and 13% for 53 coordination numbers. Between like materials the Tauc gap did no better than predicting no change. There were too few cases to judge dielectric constant κ. No formation energy or thermal conductivity was compared.", "properties": {"density": {"bar": "met", "least_change_taken_as_resolved": "10%"}, "Young's modulus": {"bar": "missed, with an error in a change of 20%, against a bar of 13% and 44% for predicting no change", "least_change_taken_as_resolved": "22%"}, "refractive index": {"bar": "missed, with an error in a change of 11%, against a bar of 3.5% and 22% for predicting no change", "least_change_taken_as_resolved": "13%"}, "mean bond length": {"bar": "missed, with an error in a change of 2.7% among films, against a bar of 2% and 22% for predicting no change", "least_change_taken_as_resolved": "4%"}, "mean coordination number": {"bar": "missed, with an error in a change of 13% (15% among films), against a bar of 10% and 69% for predicting no change", "least_change_taken_as_resolved": "17%"}}, "failed": {"Tauc gap, between like materials": "an error in a change of 29%, against a bar of 9% and 24% for predicting no change"}}, "atoms_in_the_cell": {"Si": 45, "Te": 55}, "density_g_per_cm3": 4.072, "youngs_modulus_gpa": 17.466, "mean_coordination": 2.92, "mean_bond_length_angstrom": 2.495, "formation_energy_ev_per_atom": 0.033, "bulk_modulus_gpa": 12.291, "shear_modulus_gpa": 6.914, "failures": [], "structure_from_the_learned_potential": {"cubic_cell_side_angstrom": 14.994, "positions_angstrom": {"Si": [[13.619, 0.326, 4.391], [8.695, 14.751, 7.505], [10.447, 11.818, 9.477], [4.08, 9.98, 6.911], [6.393, 8.513, 13.815], [10.55, 5.612, 9.798], [11.231, 14.954, 4.677], [3.312, 11.719, 13.613], [12.124, 14.794, 1.22], [4.453, 14.926, 14.573], [5.03, 1.527, 6.439], [10.225, 0.146, 2.497], [12.995, 5.749, 6.568], [9.12, 9.25, 11.001], [5.794, 1.695, 13.899], [1.464, 6.36, 5.609], [3.297, 9.024, 0.757], [2.644, 3.246, 12.091], [4.925, 4.974, 14.242], [1.026, 12.19, 13.741], [11.515, 7.033, 12.975], [10.361, 11.873, 2.832], [10.057, 3.846, 13.027], [4.071, 7.676, 7.574], [4.167, 8.331, 4.168], [3.163, 4.704, 5.366], [9.801, 1.889, 14.291], [9.633, 6.943, 11.513], [7.028, 9.83, 11.951], [10.551, 12.728, 5.005], [4.031, 8.294, 13.713], [4.968, 13.214, 13.021], [1.886, 8.553, 4.771], [2.193, 0.315, 14.032], [9.277, 8.432, 1.129], [6.945, 6.262, 14.232], [1.272, 14.591, 6.242], [4.77, 2.088, 2.866], [1.031, 8.688, 0.918], [8.229, 5.314, 12.527], [12.749, 6.374, 9.513], [2.933, 6.213, 13.867], [5.349, 9.696, 10.345], [1.897, 14.831, 11.741], [4.99, 3.38, 12.497]], "Te": [[0.124, 9.371, 3.128], [4.26, 14.447, 10.944], [8.387, 6.073, 1.348], [14.832, 1.697, 6.127], [13.884, 4.341, 8.489], [5.593, 7.328, 9.548], [0.819, 6.251, 0.332], [10.232, 1.472, 6.433], [12.696, 12.198, 8.316], [14.852, 9.98, 14.072], [11.353, 8.878, 14.725], [9.536, 2.448, 1.769], [9.073, 9.896, 8.551], [3.508, 3.319, 7.453], [11.931, 4.936, 14.282], [10.709, 3.209, 10.651], [11.77, 0.374, 13.781], [8.59, 13.316, 1.784], [14.382, 5.468, 4.498], [6.029, 3.289, 0.933], [5.191, 6.37, 5.577], [4.477, 14.695, 2.121], [0.219, 12.952, 11.473], [13.546, 7.603, 11.552], [2.695, 3.489, 3.219], [6.583, 0.917, 8.348], [7.932, 0.601, 13.211], [7.28, 9.895, 0.753], [10.795, 10.97, 11.845], [1.486, 13.474, 8.373], [6.549, 2.422, 4.613], [4.511, 7.202, 1.991], [0.706, 13.918, 0.52], [5.019, 11.517, 8.664], [3.137, 9.767, 11.834], [1.805, 6.67, 8.117], [4.012, 11.376, 1.057], [9.994, 9.409, 3.382], [5.573, 10.264, 4.865], [0.079, 13.253, 4.445], [12.01, 10.948, 5.989], [2.172, 5.637, 11.537], [7.292, 12.249, 12.662], [1.33, 1.894, 10.412], [9.111, 5.911, 7.726], [9.422, 14.11, 9.84], [8.203, 12.816, 5.982], [3.735, 14.653, 5.388], [13.731, 1.525, 2.17], [12.592, 12.314, 1.618], [6.777, 4.031, 10.835], [1.679, 10.486, 6.449], [12.983, 8.009, 7.626], [1.73, 2.766, 14.432], [10.739, 5.131, 5.627]]}}, "structure_relaxed_by_dft": {"cubic_cell_side_angstrom": 15.003, "positions_angstrom": {"Si": [[13.61, 0.245, 4.443], [8.65, 14.752, 7.426], [10.479, 11.813, 9.39], [4.19, 9.897, 6.941], [6.158, 8.713, 13.796], [10.5, 5.737, 9.804], [11.228, 14.96, 4.65], [3.554, 11.324, 14.0], [12.167, 14.899, 1.194], [4.542, 14.924, 14.558], [4.977, 1.448, 6.372], [10.259, 0.211, 2.463], [13.055, 5.716, 6.575], [9.032, 9.336, 10.991], [5.8, 1.748, 13.84], [1.543, 6.273, 5.64], [3.303, 9.02, 0.956], [2.631, 3.266, 12.09], [4.816, 5.09, 14.175], [1.302, 12.033, 13.901], [11.433, 7.17, 12.967], [10.363, 11.951, 2.733], [9.973, 4.021, 13.084], [4.184, 7.595, 7.638], [4.184, 8.196, 4.137], [3.209, 4.633, 5.391], [9.786, 2.024, 14.309], [9.56, 7.052, 11.501], [6.934, 9.932, 11.935], [10.494, 12.752, 4.931], [3.793, 8.908, 13.688], [4.957, 13.039, 13.219], [1.919, 8.46, 4.803], [2.265, 0.287, 14.099], [9.14, 8.615, 0.978], [6.783, 6.441, 14.135], [1.25, 14.441, 6.318], [4.852, 2.138, 2.772], [1.036, 8.605, 1.069], [8.142, 5.444, 12.503], [12.701, 6.484, 9.52], [2.921, 6.531, 13.82], [5.255, 9.643, 10.321], [1.953, 14.747, 11.831], [4.965, 3.454, 12.469]], "Te": [[0.008, 9.158, 3.278], [4.315, 14.261, 11.088], [8.345, 6.223, 1.161], [14.808, 1.533, 6.254], [13.786, 4.361, 8.592], [5.905, 7.343, 9.442], [0.871, 6.202, 0.352], [10.223, 1.464, 6.403], [12.707, 12.209, 8.218], [14.901, 9.953, 14.236], [11.269, 9.06, 14.668], [9.534, 2.515, 1.798], [9.204, 9.815, 8.502], [3.478, 3.215, 7.457], [11.893, 5.09, 14.293], [10.724, 3.364, 10.73], [11.862, 0.646, 13.795], [8.641, 13.417, 1.649], [14.502, 5.231, 4.596], [6.038, 3.389, 0.828], [5.219, 6.299, 5.585], [4.904, 14.738, 2.04], [0.316, 12.826, 11.693], [13.492, 7.71, 11.56], [2.723, 3.418, 3.238], [6.554, 0.901, 8.287], [7.975, 0.681, 13.184], [7.053, 9.991, 0.802], [10.753, 11.046, 11.803], [1.431, 13.287, 8.432], [6.556, 2.377, 4.613], [4.53, 7.058, 1.984], [0.873, 13.862, 0.618], [5.232, 11.463, 8.586], [2.922, 9.452, 11.226], [1.904, 6.55, 8.152], [3.776, 11.389, 1.59], [9.873, 9.521, 3.264], [5.679, 10.062, 4.885], [0.03, 13.159, 4.477], [11.875, 10.927, 5.946], [2.175, 5.686, 11.546], [7.331, 12.316, 12.689], [1.355, 1.786, 10.472], [9.118, 5.934, 7.689], [9.31, 14.027, 9.747], [8.133, 12.887, 5.829], [3.654, 14.599, 5.334], [13.802, 1.523, 2.255], [12.629, 12.405, 1.581], [6.802, 4.02, 10.829], [1.77, 10.418, 6.475], [13.129, 8.023, 7.572], [1.786, 2.733, 14.446], [10.813, 5.133, 5.606]]}}, "run_times": ["melt and quench on a learned NEP in LAMMPS, and an anneal on PET-MAD-S 1.6, 6 runs (100 atoms): 1,010 to 1,794 s each on 4 vCPUs (AMD EPYC).", "r²SCAN+rVV10 relaxation in VASP, 6 runs (100 atoms): 280 to 1,405 s each on 16 vCPUs (AMD EPYC, Intel Xeon).", "r²SCAN response to a field in VASP, 4 runs (100 atoms): 1,554 to 2,436 s each on 16 vCPUs (AMD EPYC).", "r²SCAN+rVV10 force constants in VASP, 4 runs (100 atoms): 499 to 874 s each on 16 vCPUs (AMD EPYC, Intel Xeon).", "r²SCAN+rVV10 elastic constants in VASP, 6 runs (100 atoms): 802 to 1,145 s each on 16 vCPUs (AMD EPYC, Intel Xeon).", "HSE06 levels in VASP, 4 runs (100 atoms): 128 to 228 s each on 16 vCPUs (AMD EPYC).", "r²SCAN optical spectrum in VASP, 4 runs (100 atoms): 357 to 575 s each on 16 vCPUs (AMD EPYC, Intel Xeon)."]}